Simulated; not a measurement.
{"formula": "C2H3InO5", "space_group": "I-42d", "property": "band gap under pressure", "method": {"name": "r²SCAN+rVV10, from cells of slightly less and more volume with the shape and atoms relaxed, at 0 K", "program": "dft", "known_error": "In our tests of r²SCAN on nine mostly stiff crystals without moments, the gap's dE/d ln V was on average 1.0 eV from the measured one and its dE/dP 7 meV per GPa, though a soft crystal's error per GPa can be many times that."}, "notes": ["The remaining notes are on the crystal's structure and ground state.", "The gap in r²SCAN+rVV10 is typically 20 to 30% too narrow, by our tests."], "caution": "Some of these results are doubtful; see the notes after them.", "structure": {"cell": {"a": 12.297, "c": 6.15}, "sites": [["In", "8d", 0.1444, 0.25, 0.125], ["H", "8d", 0.8804, 0.25, 0.125], ["H", "16e", 0.0624, 0.1238, 0.6654], ["C", "16e", 0.0093, 0.6436, 0.4856], ["O", "8d", 0.8013, 0.25, 0.125], ["O", "16e", 0.0025, 0.1869, 0.9482], ["O", "16e", 0.1009, 0.6213, 0.5656]], "relaxed_in": "r²SCAN+rVV10", "starting_structure": "a measured one from the Crystallography Open Database"}, "values": {"gap_slope_with_pressure_meV_per_GPa": null, "gap_slope_with_log_volume_eV": null, "least_direct_gap_slope_with_log_volume_eV": null, "hydrostatic_bulk_modulus_GPa": 39.1}, "ground_state": {"method": "r²SCAN+rVV10", "program": "dft", "energy_above_hull_meV_per_atom": 96, "band_gap_eV": 5.06, "magnetic_order": "none"}, "notes_on_the_results": {"notes": ["With 2% less and more volume (steps of 0.02 in ln V), and the shape and atoms relaxed, the pressure changes by +0.82 and −0.74 GPa, which is a bulk modulus of 39.1 GPa. Each 1% of volume changes a by 0.40% and c by 0.20%.", "The r²SCAN+rVV10 gap changes by −29 meV when squeezed and by +18 meV when stretched. Those make no single slope. The squeezed side alone gives a dE/d ln V of 1.43 eV and the stretched side 0.90, and neither counts as a result.", "The least direct gap changes by −32 meV when squeezed and by +14 meV when stretched. Those make no single slope. The squeezed side alone gives a dE/d ln V of 1.60 eV and the stretched side 0.72, and neither counts as a result."]}, "run_times": {"this_property": ["r²SCAN+rVV10 relaxation in a fixed cell, 7 runs (44 atoms, 81 k-points): from 16 s (1 step) to 54 s (4 steps) on 16 vCPUs, summing to 3.8 min.", "r²SCAN+rVV10 single point with band energies, 3 runs (44 atoms, 24 k-points, bands at 31 k-points): 15 to 20 s each on 16 vCPUs (AMD EPYC), summing to 53 s.", "Together these used 75 vCPU-minutes."]}}